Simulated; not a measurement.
{"title": "H* + H* → H₂(g), at neighbouring atoms of two dimers in one row (Si–H and Si–H) on H-covered Si(001)-2×1, calculated in a cell of four dimers", "sort": "recombinative desorption", "process": "epitaxy on Si from the vapour, or its doping, pretreatment or contamination", "equation": "H* + H* → H₂(g)", "surface": "H-covered Si(001)-2×1, calculated in a cell of four dimers: rows of dimers, four to a cell. Each dangling bond bears H. The site is neighbouring atoms of two dimers in one row (Si and Si), which each bear H. In the equation, * marks a group on the surface.", "series": [{"series": "recombinative desorption, as the face changes (reaction: H* + H* → H₂(g); crystal: Si; cover of the other sites: H; at neighbouring atoms of two dimers in one row (Si–H and Si–H))", "what_changes": "the face", "here": "(001)-2×1 in a cell of four dimers"}, {"series": "recombinative desorption, as the site changes (reaction: H* + H* → H₂(g); crystal: Si; face: (001)-2×1 in a cell of four dimers; cover of the other sites: H)", "what_changes": "the site", "here": "at neighbouring atoms of two dimers in one row (Si–H and Si–H)"}, {"series": "recombinative desorption, as the cover of the other sites changes (reaction: H* + H* → H₂(g); crystal: Si; face: (001)-2×1 in a cell of four dimers; at neighbouring atoms of two dimers in one row (Si–H and Si–H))", "what_changes": "the cover of the other sites", "here": "H"}, {"series": "recombinative desorption, as the reaction changes (crystal: Si; face: (001)-2×1 in a cell of four dimers; cover of the other sites: H; site: neighbouring atoms of two dimers in one row)", "what_changes": "the reaction", "here": "H* + H* → H₂(g), at neighbouring atoms of two dimers in one row (Si–H and Si–H)"}], "method": {"slab": "The slab has 7 atomic layers, and was built at the bulk's r²SCAN+rVV10 lattice constants. Its lowest two layers are held, as is the underside's ending of H. The top's reconstruction and cover were chosen, and weren't tested against others. For this record DFT relaxed all but the 32 held atoms of the slab's 80 (Si₅₆H₂₄), in a periodic cell of 10.87 by 10.87 Å at 90° (1.18 nm²) that is 25 Å high.", "dft": "Plane-wave PAW DFT in our DFT code, with a cutoff of 510 eV (around which the plane waves fade out), a 2×2 mesh of k-points shifted from Γ by 0.5 and 0.5 of a step, Gaussian smearing of 0.02 eV and a dipole correction. Each gas is one molecule in a box, at the same cutoff. Structures were converged on r²SCAN+rVV10's own forces, to 0.03 eV/Å unless a doubt says otherwise, by our optimiser, in which a learned potential only chooses the next point. Each energy is then a single point with a search for lower electronic states, magnetic ones included. The values in HSE06-D3(BJ), rev-vdW-DF2 and RPBE are such single points on r²SCAN+rVV10's structures, and not those methods' own minima or saddles. RPBE has no dispersion term, so can put a state that dispersion binds, as it does a large adsorbed molecule, far too high.", "search": "Paths were searched with the potential PET-MAD (PET-MAD-S 1.6, learned from r²SCAN without spin), with D3(BJ) added. From 1 choice of reacting atoms it relaxed 95 poses with the bonds half made, tried to climb from 1 of them to saddles, and drove the bonds from 10 other starts, and found 11 paths, repeats included. One of the lowest paths was then tried in DFT. Each saddle has a negative curvature in DFT, and was followed down on both sides. A lower path, or another reaction altogether, may exist.", "zero_point_terms": "They are harmonic, from the vibrations of 11 atoms at and around the reacting bonds, with all the others held. Each is for r²SCAN+rVV10's own states, and needn't suit a method whose value is between others."}, "known_errors": ["This sort of step missed our check against measurements. Against 6 measured barriers to the desorption of H₂ from Si, Ge and diamond, and of HCl and HBr from Ge, with zero-point terms added and the lowest of our mechanisms for each, r²SCAN+rVV10 was off by 0.33 eV on average (15% of their mean size), and too high in 4. On the same structures the error was 0.34 eV (15%) in HSE06-D3(BJ), 0.43 eV (19%) in rev-vdW-DF2, 0.49 eV (21%) in RPBE. Of 8 differences over 0.3 eV between those cases, r²SCAN+rVV10 had the right sign in 8, and was off by 0.63 eV (39%) on average. Most of the references rest on desorption peaks with an assumed prefactor, and are uncertain by about 15%. The largest misses, on diamond, are each for one mechanism. ", "In 94 random steps of this kind, a second search with two to four times the tries found a path more than 0.1 eV lower, or one with no barrier, in 6, where barriers averaged 1.0 eV. Six slower ones hadn't ended, and neither search can find a mechanism that wasn't among its routes.", "On our structures, mostly of non-metals, VASP's single points repeated 133 of r²SCAN+rVV10's barriers to 0.008 eV on average (1% of their mean size), and 159 reaction energies to 0.012 eV (1%). A finer k-mesh moved such values by under 0.01 eV on average (under 1%), and by 0.17 eV at most.", "Energies are electronic ones, extrapolated to no smearing, with no zero-point, thermal or entropy terms and no spin–orbit coupling. They hold for this slab and coverage, and the slab's size wasn't varied for this case."], "reacting_bonds": {"site_and_mechanism": "the two groups join and leave", "bonds_to_form": ["H79–H80"], "bonds_to_break": ["Si6–H79", "Si7–H80"]}, "outcome": "One saddle was found on the path.", "values": [{"quantity": "barrier", "definition": "The energy of the saddle less that of the surface before the step.", "eV": {"r²SCAN+rVV10": 2.34, "HSE06-D3(BJ)": 2.32, "rev-vdW-DF2": 2.09, "RPBE": 2.13}, "agreement": "The slab's 3 methods with dispersion span 0.25 eV, or 11% of r²SCAN+rVV10's value.", "zero_point_term_to_add_eV": {"r²SCAN+rVV10": -0.1}}, {"quantity": "reverse barrier", "definition": "The energy of the saddle less that of the path's end.", "eV": {"r²SCAN+rVV10": 0.07, "HSE06-D3(BJ)": 0.06, "rev-vdW-DF2": -0.08, "RPBE": 0.02}, "agreement": "The slab's 3 methods with dispersion disagree on the sign, and span 0.15 eV.", "zero_point_term_to_add_eV": {"r²SCAN+rVV10": 0.02}}, {"quantity": "largest rise", "definition": "Each method's own largest rise from one state to a later one, between the reactants and the products, among the states that it calculated. In r²SCAN+rVV10 it's from the surface before the step to the saddle.", "eV": {"r²SCAN+rVV10": 2.34, "HSE06-D3(BJ)": 2.33, "rev-vdW-DF2": 2.25, "RPBE": 2.13}, "agreement": "The slab's 3 methods with dispersion span 0.09 eV, or 4% of r²SCAN+rVV10's value.", "zero_point_term_to_add_eV": {"r²SCAN+rVV10": -0.1}}, {"quantity": "reaction energy", "definition": "The energy of the products apart less that of the surface before the step. It's negative where the step releases energy. The surface after is the lowest of 3 relaxed forms.", "eV": {"r²SCAN+rVV10": 2.31, "HSE06-D3(BJ)": 2.33, "rev-vdW-DF2": 2.25, "RPBE": 2.09}, "agreement": "The slab's 3 methods with dispersion agree on the sign, and span 0.08 eV, or 3% of r²SCAN+rVV10's value. RPBE, without dispersion, has the same sign as r²SCAN+rVV10.", "zero_point_term_to_add_eV": {"r²SCAN+rVV10": -0.16}}, {"quantity": "reaction energy before anything leaves", "definition": "The energy of the path's end less that of the surface before the step.", "eV": {"r²SCAN+rVV10": 2.27, "HSE06-D3(BJ)": 2.25, "rev-vdW-DF2": 2.16, "RPBE": 2.11}, "agreement": "The slab's 3 methods with dispersion agree on the sign, and span 0.11 eV, or 5% of r²SCAN+rVV10's value. RPBE, without dispersion, has the same sign as r²SCAN+rVV10.", "zero_point_term_to_add_eV": {"r²SCAN+rVV10": -0.12}}, {"quantity": "desorption energy of what leaves", "definition": "The energy of the products apart less that of the path's end. It includes the surface's relaxation afterwards, and no barrier to it was searched for.", "eV": {"r²SCAN+rVV10": 0.04, "HSE06-D3(BJ)": 0.08, "rev-vdW-DF2": 0.08, "RPBE": -0.02}, "agreement": "The slab's 3 methods with dispersion agree on the sign, and span 0.04 eV.", "zero_point_term_to_add_eV": {"r²SCAN+rVV10": -0.04}}], "rate_constants": {"about": "log₁₀ of rates in s⁻¹ over one saddle at one site, by harmonic transition-state theory. Each takes its method's energies, and r²SCAN+rVV10's quantum vibrations of the atoms that the zero-point terms cover, with those under 50 cm⁻¹ raised to that. The spread is that of the methods with dispersion. It isn't the whole error, since tunnelling, other paths, anharmonic motion and the other atoms' entropy are left out. None is given where a barrier is too low for the theory, or from a molecule that the method binds by under 3kT. They haven't been checked against measurements, and aren't rates of growth or etching.", "tables": [{"of": "From the surface before the step over the saddle.", "rates": [{"celsius": 400, "log10_per_second": {"r²SCAN+rVV10": -3.1, "HSE06-D3(BJ)": -3.0, "rev-vdW-DF2": -1.3, "RPBE": -1.6}, "spread_in_decades": 1.8}, {"celsius": 600, "log10_per_second": {"r²SCAN+rVV10": 0.8, "HSE06-D3(BJ)": 1.0, "rev-vdW-DF2": 2.3, "RPBE": 2.0}, "spread_in_decades": 1.5}, {"celsius": 800, "log10_per_second": {"r²SCAN+rVV10": 3.3, "HSE06-D3(BJ)": 3.4, "rev-vdW-DF2": 4.5, "RPBE": 4.3}, "spread_in_decades": 1.2}, {"celsius": 1000, "log10_per_second": {"r²SCAN+rVV10": 5.1, "HSE06-D3(BJ)": 5.1, "rev-vdW-DF2": 6.1, "RPBE": 5.9}, "spread_in_decades": 1.0}]}]}, "states": {"about": "All of these are r²SCAN+rVV10's, unless a key names another method. An atom's number is its place in the cell, and a bonded neighbour is any atom within about 1.3 times the sum of the covalent radii, which at a saddle can be a mere contact. Energies count from the surface before the step, with any arriving gas far away. An imaginary wavenumber is from DFT's curvature along a direction that the optimiser's model gave, so its size is a lower limit. Stiff vibrations are the harmonic ones above 1300 cm⁻¹, of the atoms around the reacting bonds alone. Bader's charges are left out where their basins were doubtful, and on a slab with covalent bonds between like atoms, where their signs can mislead. Löwdin's are on another scale, and are too positive by the electrons that their orbitals miss, as their mean shows. Atoms' moments are Hirshfeld's. A slab's gap and edges are those of the whole thin slab at its k-points, surface states and underside included, so they aren't the material's own. Those points omit Γ, so they can overstate even the slab's gap, and serve only to compare states. Where a molecule has no bound empty level, its LUMO is a state of its box. The dipole is the whole cell's, and is positive where its positive end is on top.", "in_order": [{"state": "the surface before the step", "is": "a minimum", "energy_eV": 0.0, "lengths_Å": {"H79–H80": 3.84, "Si6–H79": 1.49, "Si7–H80": 1.49}, "stiff_vibrations_per_cm": [2153, 2154, 2158, 2163], "bonded_neighbours_Å": {"Si6": "H79 1.49, Si12 2.36, Si13 2.36, Si8 2.41", "Si7": "H80 1.49, Si15 2.36, Si13 2.36, Si2 2.41", "H79": "Si6 1.49", "H80": "Si7 1.49"}, "loewdin_charges_e": {"Si6": 0.15, "Si7": 0.15, "H79": -0.04, "H80": -0.04, "mean of all atoms": 0.04}, "gap_eV": {"r²SCAN+rVV10": 1.67, "HSE06-D3(BJ)": 2.1}, "band_edges_from_the_vacuum_eV": {"r²SCAN+rVV10": {"highest_filled": -5.23, "lowest_empty": -3.56}, "HSE06-D3(BJ)": {"highest_filled": -5.47, "lowest_empty": -3.37}}, "dipole_e_Å": 0.1}, {"state": "the path's start", "is": "a minimum", "energy_eV": 0.0, "lengths_Å": {"H79–H80": 3.85, "Si6–H79": 1.49, "Si7–H80": 1.49}}, {"state": "the saddle", "is": "a saddle", "energy_eV": 2.34, "lengths_Å": {"H79–H80": 0.8, "Si6–H79": 2.27, "Si7–H80": 2.26}, "angles_deg": {"Si6–H79–H80": 130, "Si7–H80–H79": 130}, "imaginary_wavenumber_per_cm": 350, "stiff_vibrations_per_cm": [2155, 2158, 3094], "bonded_neighbours_Å": {"Si6": "Si13 2.33, Si12 2.36, Si8 2.41", "Si7": "Si13 2.33, Si15 2.36, Si2 2.41", "H79": "H80 0.80", "H80": "H79 0.80"}, "loewdin_charges_e": {"Si6": 0.02, "Si7": 0.02, "H79": 0.02, "H80": 0.02, "mean of all atoms": 0.04}, "moments_muB": {"cell": 0.0, "Si7": -0.28, "Si6": 0.28}, "gap_eV": {"r²SCAN+rVV10": 1.2, "HSE06-D3(BJ)": 1.53}, "dipole_e_Å": 0.08}, {"state": "the path's end", "is": "a minimum", "energy_eV": 2.27, "lengths_Å": {"H79–H80": 0.75, "Si6–H79": 3.08, "Si7–H80": 3.08}, "stiff_vibrations_per_cm": [2157, 2160, 4319], "bonded_neighbours_Å": {"Si6": "Si13 2.34, Si12 2.34, Si8 2.40", "Si7": "Si13 2.34, Si15 2.34, Si2 2.40", "H79": "H80 0.75", "H80": "H79 0.75"}, "loewdin_charges_e": {"Si6": 0.02, "Si7": 0.02, "H79": 0.03, "H80": 0.03, "mean of all atoms": 0.04}, "moments_muB": {"cell": 0.0, "Si7": -0.54, "Si6": 0.54}, "gap_eV": {"r²SCAN+rVV10": 1.16, "HSE06-D3(BJ)": 1.47}, "dipole_e_Å": 0.09}, {"state": "the surface after the step", "is": "a minimum", "stiff_vibrations_per_cm": [2158, 2161], "bonded_neighbours_Å": {"Si6": "Si13 2.34, Si12 2.34, Si8 2.40", "Si7": "Si13 2.34, Si15 2.34, Si2 2.40"}, "loewdin_charges_e": {"Si6": 0.03, "Si7": 0.03, "mean of all atoms": 0.04}, "moments_muB": {"cell": 0.0, "Si7": -0.57, "Si6": 0.57}, "gap_eV": {"r²SCAN+rVV10": 1.14, "HSE06-D3(BJ)": 1.47}, "band_edges_from_the_vacuum_eV": {"r²SCAN+rVV10": {"highest_filled": -5.13, "lowest_empty": -3.98}, "HSE06-D3(BJ)": {"highest_filled": -5.29, "lowest_empty": -3.83}}, "dipole_e_Å": 0.08}, {"state": "the leaving gas", "is": "a molecule of H₂", "lengths_Å": {"H79–H80": 0.74}, "stiff_vibrations_per_cm": [4427], "bonded_neighbours_Å": {"H79": "H80 0.74", "H80": "H79 0.74"}, "loewdin_charges_e": {"H79": 0.04, "H80": 0.04, "mean of all atoms": 0.04}, "homo_lumo_gap_eV": {"r²SCAN+rVV10": 10.91, "HSE06-D3(BJ)": 11.49}}]}, "structures": {"about": "Positions in Å of the reacting groups and the atoms that hold them, with the vacuum along +z. The slab is periodic in its plane, so two bonded atoms may be printed a cell apart. The minima and saddles are r²SCAN+rVV10's.", "the path's start": "Si2 4.93 10.37 14.98; Si6 5.95 5.94 14.98; Si7 3.22 8.66 14.98; Si8 7.65 7.65 14.98; Si12 6.87 4.15 13.76; Si13 4.15 6.87 13.77; Si15 1.44 9.59 13.76; H79 5.57 5.56 16.38; H80 2.84 8.29 16.38", "the saddle": "Si2 4.94 10.36 14.98; Si6 5.91 5.99 14.94; Si7 3.27 8.63 14.94; Si8 7.64 7.66 14.98; Si12 6.86 4.15 13.79; Si13 4.14 6.85 13.71; Si15 1.43 9.58 13.79; H79 4.69 6.84 16.65; H80 4.12 7.41 16.64", "the path's end": "Si2 4.93 10.37 14.98; Si6 5.96 5.95 14.92; Si7 3.23 8.68 14.93; Si8 7.65 7.65 14.98; Si12 6.88 4.14 13.75; Si13 4.13 6.85 13.79; Si15 1.42 9.59 13.75; H79 4.77 6.96 17.58; H80 4.25 7.49 17.58"}, "run_times": ["relaxations with the learned potential PET-MAD and D3(BJ) (80 atoms): 16 s on 8 vCPUs (Intel Xeon).", "search for the step's paths with the learned potential PET-MAD and D3(BJ) (80 atoms): 427 s on 16 vCPUs (AMD EPYC).", "r²SCAN+rVV10 relaxation in our DFT code, with the learned potential PET-MAD choosing the steps, 6 runs (78 to 80 atoms): 38 to 185 s each on 16 vCPUs (AMD EPYC, Intel Xeon).", "r²SCAN+rVV10 single point in our DFT code, with a search for lower electronic states, 10 runs (78 to 80 atoms): 61 to 340 s each on 16 vCPUs (AMD EPYC, Intel Xeon).", "r²SCAN+rVV10 search for saddles and their ends in our DFT code, with the learned potential PET-MAD choosing the steps (80 atoms): 666 s on 16 vCPUs (AMD EPYC).", "r²SCAN+rVV10 relaxation of a molecule in our DFT code, with the learned potential PET-MAD choosing the steps (2 atoms): 28 s on 8 vCPUs (Intel Xeon).", "r²SCAN+rVV10 single point of a molecule in our DFT code, with a search for lower electronic states (2 atoms): 36 s on 8 vCPUs (Intel Xeon).", "rev-vdW-DF2 single point of a molecule in our DFT code, with a search for lower electronic states (2 atoms): 15 s on 8 vCPUs (AMD EPYC).", "RPBE single point of a molecule in our DFT code, with a search for lower electronic states (2 atoms): 10 s on 8 vCPUs (AMD EPYC).", "HSE06-D3(BJ) single point of a molecule in our DFT code, with a search for lower electronic states (2 atoms): 16 s on 8 vCPUs (AMD EPYC).", "rev-vdW-DF2 single point in our DFT code, with a search for lower electronic states (80 atoms): 98 s on 16 vCPUs (Intel Xeon).", "RPBE single point in our DFT code, with a search for lower electronic states (80 atoms): 32 s on 16 vCPUs (AMD EPYC).", "HSE06-D3(BJ) single point in our DFT code, with a search for lower electronic states (80 atoms): 12 s on one H200.", "rev-vdW-DF2 single points on 3 structures in our DFT code, with a search for lower electronic states (80 atoms): 214 s on 16 vCPUs (AMD EPYC).", "RPBE single points on 3 structures in our DFT code, with a search for lower electronic states (80 atoms): 160 s on 16 vCPUs (AMD EPYC).", "HSE06-D3(BJ) single points on 3 structures in our DFT code, with a search for lower electronic states (80 atoms): 48 s on one H200.", "r²SCAN+rVV10 force constants by finite differences in our DFT code, 4 runs (78 to 80 atoms): 474 to 1,721 s each on 16 vCPUs (AMD EPYC).", "r²SCAN+rVV10 force constants by finite differences in our DFT code (2 atoms): 41 s on 8 vCPUs (Intel Xeon)."]}